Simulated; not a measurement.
{"formula": "Mg3ReN4", "space_group": "Pmn2_1", "property": "electric field gradients and quadrupole couplings", "method": {"name": "r²SCAN", "program": "dft", "known_error": "In our tests on 74 crystals, none a known magnet or with a U, 83 quadrupole couplings lay typically 10% from the measured ones, but small ones can be far off, and in four salts with nearly degenerate d orbitals Fe's Mössbauer splittings were mostly 1.6 to 3 times too large."}, "notes": ["The gradients are for atoms at rest. Vzz is the tensor's principal value of largest size. A coupling is the size of eQVzz/h, for the isotope's tabulated quadrupole moment Q (Stone, IAEA, INDC(NDS)-0833, 2021). A site's number counts its element's sites in the structure's order. The gradients are calculated with harder PAW data than usual, which can change the gradients at elements other than Re by about a tenth.", "Spin–orbit coupling is left out, which can move the gradients at and beside Re. In our tests it moved some heavy elements' by next to nothing, and Bi's in Bi₂Se₃ by over half.", "The gradients are those of the magnetic state, whose order, uneven filling of the orbitals or slight distortion can give a site a gradient or an asymmetry that the structure's symmetry forbids. Where it makes a site's atoms differ, the largest is given. An NQR line leaves out the hyperfine field of that order, which would split it.", "The remaining notes are on the crystal's structure and ground state.", "The magnetic orders were compared without spin–orbit coupling, which is strong on Re, and can change which is lowest.", "r²SCAN can choose the wrong magnetic order, or give one to a crystal that really has none."], "caution": "Some of these results are doubtful; see the notes after them.", "values": {"sites": {"Mg1": {"Vzz_1e21_V_per_m2": 0.71, "asymmetry": 0.99, "isotope": "25Mg", "quadrupole_coupling_size_MHz": 3.4, "highest_NQR_line_MHz": 0.901}, "Mg2": {"Vzz_1e21_V_per_m2": 0.68, "asymmetry": 0.36, "isotope": "25Mg", "quadrupole_coupling_size_MHz": 3.26, "highest_NQR_line_MHz": 0.953}, "Re": {"Vzz_1e21_V_per_m2": -15.3, "asymmetry": 0.36, "Vzz_axis": "at 66° to its shortest bond (to N)", "isotope": "187Re", "quadrupole_coupling_size_MHz": 716, "highest_NQR_line_MHz": 210}, "N1": {"Vzz_1e21_V_per_m2": -1.09, "asymmetry": 0.81, "isotope": "14N", "quadrupole_coupling_size_MHz": 0.537, "highest_NQR_line_MHz": 0.511}, "N2": {"Vzz_1e21_V_per_m2": 1.31, "asymmetry": 0.83, "isotope": "14N", "quadrupole_coupling_size_MHz": 0.648, "highest_NQR_line_MHz": 0.622}, "N3": {"Vzz_1e21_V_per_m2": -1.24, "asymmetry": 0.27, "isotope": "14N", "quadrupole_coupling_size_MHz": 0.611, "highest_NQR_line_MHz": 0.5}}}, "structure": {"cell": {"a": 6.751, "b": 5.786, "c": 5.269}, "sites": [["Mg", "2a", 0, 0.1558, 0], ["Mg", "4b", 0.2475, 0.3343, 0.4983], ["Re", "2a", 0, 0.8303, 0.4915], ["N", "2a", 0, 0.1379, 0.5989], ["N", "2a", 0, 0.8176, 0.1393], ["N", "4b", 0.2313, 0.6835, 0.5984]], "relaxed_in": "r²SCAN", "starting_structure": "a calculated one from the Open Quantum Materials Database"}, "ground_state": {"method": "r²SCAN", "program": "dft", "energy_above_hull_meV_per_atom": 16, "magnetic_order": "ferromagnetic"}, "notes_on_the_results": {"notes": ["By Löwdin's projections, Re's d orbitals hold 5.11 electrons, and dxy + dx²−y² − (dxz + dyz)/2 − dz² is −0.26, with z along the axis of Vzz. These counts move charge from anions to cations, so they compare only between sites with like neighbours, and to about 0.03 electron. A positive imbalance makes Vzz more positive, but uneven p orbitals, which aren't counted, often outweigh it.", "Where the asymmetry is near 1, Vzz's sign and axis say little.", "The remaining notes are on the crystal's structure and ground state.", "Calculated moments can open a gap as narrow as this crystal's in one that is really a metal, as r²SCAN's do in TaSe₂, though a real gap may also be wider."]}, "run_times": {"this_property": ["r²SCAN single point with electric field gradients, 2 runs (16 atoms, spin-polarised, 800 eV cutoff): 2.3 min (420 k-points) and 4.3 min (882 k-points) on 16 vCPUs (Intel Xeon).", "r²SCAN single point (16 atoms, 480 k-points, spin-polarised): 1.7 min on 16 vCPUs (Intel Xeon).", "Together these used 2.2 vCPU-hours."]}}